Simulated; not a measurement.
{"formula": "BaCaMgSbAs", "space_group": "Cmc2_1", "property": "spontaneous polarisation and its reversal", "method": {"name": "r²SCAN+rVV10, by the Berry phase along a path from a relaxed non-polar structure, at 0 K", "program": "The DFT code, with our own scripts for that structure, the path, the branch and the barrier", "known_error": "In our tests on 22 ferroelectric phases, the polarisation at 0 K was typically 28% from the one measured at finite temperature and usually too high, by half or more in all five with barriers under 5 meV per atom. At worst it was 6.6 times the measured one in SrBi₂Ta₂O₉ and 3.5 times in Sn₂P₂S₆, or 1.9 and 2.3 times other published values, which we took up only after seeing those misses. No measurement tests the barrier or the field."}, "notes": ["The polarisation is the change from the reference, a non-polar structure halfway to the reversed crystal, on the one branch that the Berry phase follows over 6 points of a path from there to the crystal, which are interpolated and not relaxed. It is the charge that this route carries, and one that moves other atoms, or turns whole molecules, can give another size or the opposite sign.", "The reference was relaxed with its symmetry held, and is given with its own axes, origin and order of sites.", "The shifts of the crystal's sites run from the reference to the crystal, and are measured from the mean of the As atoms.", "The reference is the top of the path. Another route could be easier.", "The ideal field comes from the path's steepest slope of the energy against the polarisation, with the whole crystal turning over at once. Real crystals switch at far lower fields, by moving the walls between domains, if they don't break down first.", "References were sought only in the crystal's primitive cell. An antipolar order that needs a larger cell wasn't tried, and could lie far lower, even below the crystal.", "The values leave out spin–orbit coupling.", "The remaining notes are on the crystal's structure and ground state.", "Without spin–orbit coupling, a narrow gap in r²SCAN+rVV10 of a compound of Sb, Te, Hg or Tl can be too wide as well as too narrow."], "caution": "Some of these results are doubtful; see the notes after them.", "structure": {"cell": {"a": 4.596, "b": 18.399, "c": 7.204}, "sites": [["Ba", "4a", 0, 0.1913, 0], ["Ca", "4a", 0, 0.0203, 0.2775], ["Mg", "4a", 0, 0.4113, 0.117], ["Sb", "4a", 0, 0.1648, 0.511], ["As", "4a", 0, 0.4478, 0.4893]], "relaxed_in": "r²SCAN+rVV10", "starting_structure": "a calculated one from the Open Quantum Materials Database"}, "values": {"spontaneous_polarisation_μC_per_cm2": 21.1, "switching_barrier_upper_bound_meV_per_atom": 50.0, "polar_well_depth_upper_bound_meV_per_atom": 50.0, "ideal_switching_field_upper_bound_MV_per_cm": 19.9, "its_components_along_the_axes_μC_per_cm2": {"c": 21.1}, "quanta_between_branches_μC_per_cm2": {"c": 37.9}, "shifts_along_the_polarisation_Å": {"Ba": 0.08, "Ca": 0.27, "Mg": 0.92, "Sb": 0.16, "As": 0.0}, "reference_band_gap_eV": 0.29, "reference_energy_above_the_crystal_meV_per_atom": 50.0, "reference_structure": {"space_group": "Cmcm", "cell": {"a": 4.666, "b": 18.278, "c": 7.179}, "sites": [["Ba", "4c", 0, 0.1895, 0.25], ["Ca", "4a", 0, 0, 0], ["Mg", "4c", 0, 0.4116, 0.25], ["Sb", "4c", 0, 0.835, 0.25], ["As", "4c", 0, 0.555, 0.25]]}}, "ground_state": {"method": "r²SCAN+rVV10", "program": "dft", "energy_above_hull_meV_per_atom": 8, "magnetic_order": "none"}, "notes_on_the_results": {"notes": ["The path has a gap at every point that was calculated.", "The search went on to far references, which take a large shear, or a shift of over 1.2 Å for some atom or 0.56 Å as a root mean square, but any that DFT was given couldn't be relaxed, or changed too far as it relaxed."]}, "run_times": {"this_property": ["r²SCAN+rVV10 relaxation, 4 runs (10 atoms): from 9 s (60 k-points, 6 steps) to 55 s (60 k-points, 23 steps) on 16 vCPUs (AMD EPYC), summing to 1.8 min.", "r²SCAN+rVV10 single point (10 atoms, 120 k-points): 19 s on 4 vCPUs (AMD EPYC).", "r²SCAN+rVV10 single point with band energies (10 atoms, 120 k-points, bands at 102 k-points): 16 s on 16 vCPUs (AMD EPYC).", "r²SCAN+rVV10 single point with band energies, 2 runs (10 atoms, 120 k-points): 15 s (bands at 18 k-points) and 16 s (bands at 14 k-points) on 4 vCPUs (AMD EPYC).", "r²SCAN+rVV10 single point with Berry-phase polarisation, 6 runs (10 atoms, 196 k-points): 18 to 24 s each on 4 vCPUs (AMD EPYC), summing to 2.3 min.", "Together these used 46 vCPU-minutes."]}}